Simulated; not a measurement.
{"material": "amorphous SiO₂/largely crystalline HfO₂ with an oxide layer of Zr", "family": "dipole layers between amorphous silica and largely crystalline hafnia", "design": {"dopant": "Zr", "codopant": null, "share": 50}, "added_cations_1e14_per_cm2": {"Zr": 7.26}, "method": "Learned potentials made this structure. NEP89 quenched the two films, and PET-MAD relaxed them, and then, with every mass set to 25 u, melted the middle of the stack at 5000 K, held it at 3200 K for 4.5 ps, cooled it to 1400 K in 9 ps and then to 100 K, and relaxed it. r²SCAN at 500 eV (PAW, Γ point, dipole correction) then relaxed it for up to 12 steps, towards 0.12 eV/Å. Atoms tagged 0 stayed where the potentials put them, and those tagged 2 moved as one body. The undoped stacks' and crystalline oxides' values were calculated beforehand in the DFT code, with the same PAW files. A threshold shift is the vacuum step of a blank, which is the same stack with a layer of HfO₂, less this stack's.", "check_against_measurements": "This method missed its check: for six elements, differences between mean shifts were 0.32 V off, where 0.25 was allowed and predicting no change gives 0.44. That supports a large change's direction, and not its size. The other quantities are unchecked. No measured shift was compared for Zr.", "limits": "There is no silicon channel, gate metal or fixed charge, and the layer was put at the interface by hand. The potentials have no explicit long-range electrostatics. PET-MAD's energies favour large dipoles more than r²SCAN's do, so it probably exaggerates differences between layers. The slab's free faces can set its gap. The melt's height is fixed by an assumed volume for each oxide, which the added thickness mostly repeats.", "note": "This is one small glass. Its step scatters from glass to glass by 0.6 to 1.2 V, depending on the layer, so only the mean of many is a prediction. A state's shares are as the DFT code divides it among the atoms, and another division would give other shares.", "zero_of_the_shifts": "The blank only adds HfO₂ to HfO₂, which should shift nothing, yet its vacuum step lies 0.26 ± 0.05 V from that of the stack with no layer, for an unknown cause. So the zero of these shifts is unsure by about that much, and those from the blank were mostly more negative than the measured ones. This layer's mean shift is negative from the blank and positive from the stack with no layer, so the calculation doesn't show which way it moves a threshold.", "threshold_shift_of_all_cells_V": {"mean": -0.075, "standard_error": 0.065, "cells": 125, "mean_from_the_stack_with_no_layer": 0.199}, "r2SCAN": {"vacuum_step_hafnia_less_silica_eV": -1.584, "slab_gap_eV": 4.055, "highest_filled_state_shares": {"Si": 0.01, "O": 0.96, "Hf": 0.01, "Zr": 0.03}, "lowest_empty_state_shares": {"Si": 0.0, "O": 0.39, "Hf": 0.2, "Zr": 0.41}, "threshold_shift_V": -0.438, "largest_force_left_eV_per_angstrom": 0.075, "dopants": {"Zr": {"effective_coordination_number": 5.04, "oxygen_bond_angstrom": 2.06, "share_of_its_oxygens_on_Si": 0.25, "share_of_its_oxygens_on_Hf": 0.54}}, "Si_O_Si_bridges": 44, "oxygens_on_one_Si": 8, "O_O_bonds": 0}, "structure_from_the_learned_potentials": {"cell_angstrom": [10.5, 10.5, 29.0], "elements": "Si O Si O Si O Si Si O O O Si O Si O O O Si O O O O Si O Si O O O O Si O O O O O O Si Si Si Si Si O O O O O Si O O O O O O O O O Si O O O Si Si O O O Si O Si O O Si Si O O Hf Hf O O Hf O Hf O O O O Hf Hf O Hf O Hf O O Hf O O O O O Hf O Hf O O O O Hf O O O O Hf O O Hf O O Hf Hf O O Hf O Hf Hf O Hf O O O Hf O O O Hf O O O O O O Hf Hf O Zr O O O Zr O O O O O Zr O O O Zr O O O Zr O Zr O Zr Zr", "tags": "010100001111110111111101100110010010111010000111100000100001010011010010121221122121122112221112211121211111221211112211122212121221221222121222111111111111111111111111", "positions_angstrom": [[3.743, 9.258, 7.184], [4.84, 5.254, 13.108], [0.996, 9.025, 6.343], [5.881, 2.073, 10.724], [5.669, 6.847, 7.35], [3.729, 0.395, 7.398], [1.188, 6.043, 6.024], [9.689, 3.949, 5.792], [9.051, 1.912, 12.932], [4.52, 0.826, 12.846], [8.538, 4.27, 12.294], [8.739, 1.287, 9.231], [1.468, 7.186, 9.895], [3.708, 4.657, 12.072], [6.398, 7.084, 8.776], [9.439, 8.114, 10.769], [3.518, 2.12, 15.144], [9.028, 6.943, 11.789], [0.441, 4.792, 9.839], [8.959, 10.434, 10.026], [5.331, 8.077, 13.995], [2.928, 3.487, 12.868], [3.985, 4.706, 6.145], [7.07, 0.361, 12.346], [1.508, 2.757, 13.151], [5.349, 4.508, 5.219], [6.988, 3.467, 7.053], [8.966, 2.524, 10.276], [9.792, 10.042, 12.403], [10.188, 5.199, 8.458], [9.614, 4.097, 7.419], [0.505, 3.14, 11.938], [8.946, 6.193, 8.742], [3.477, 3.138, 6.383], [2.51, 5.646, 11.609], [4.702, 2.614, 8.465], [5.882, 1.486, 12.249], [10.03, 9.589, 10.875], [5.431, 3.335, 9.774], [4.295, 1.884, 7.08], [9.39, 3.0, 11.785], [2.595, 9.152, 6.035], [4.532, 5.652, 7.395], [8.241, 4.316, 5.087], [0.747, 9.041, 7.954], [4.353, 4.142, 10.676], [1.128, 5.922, 10.836], [8.424, 10.44, 14.55], [10.463, 6.166, 11.943], [8.18, 1.117, 6.048], [0.695, 7.567, 5.676], [9.844, 1.242, 8.058], [0.072, 10.287, 5.855], [0.232, 5.026, 5.206], [1.086, 9.657, 10.368], [2.716, 5.594, 5.62], [6.854, 4.629, 5.901], [5.634, 1.477, 6.268], [7.288, 1.22, 8.459], [6.632, 4.481, 9.482], [9.772, 1.103, 6.406], [8.561, 0.388, 13.038], [5.046, 8.304, 6.848], [3.22, 8.6, 8.578], [7.707, 6.321, 11.033], [7.416, 5.969, 9.474], [6.85, 6.189, 6.411], [1.682, 8.621, 9.22], [0.929, 5.877, 7.634], [10.278, 2.436, 5.608], [3.35, 0.942, 14.002], [7.044, 1.832, 6.963], [6.923, 1.284, 19.967], [3.058, 3.025, 21.9], [5.518, 1.213, 18.438], [1.809, 6.517, 23.487], [5.912, 4.772, 23.911], [1.395, 6.725, 18.014], [2.77, 10.026, 19.752], [0.662, 4.768, 23.913], [1.809, 3.019, 23.487], [1.293, 10.034, 18.207], [8.307, 3.019, 21.901], [6.594, 3.028, 18.193], [9.417, 3.425, 18.089], [9.721, 8.267, 22.383], [7.059, 3.02, 23.487], [6.597, 6.45, 18.19], [2.823, 2.893, 19.79], [0.665, 8.268, 23.907], [4.471, 8.271, 22.382], [5.586, 10.021, 22.097], [4.231, 4.575, 20.187], [5.39, 4.764, 18.466], [4.221, 1.31, 20.185], [0.664, 1.27, 23.91], [8.306, 6.522, 21.9], [9.449, 1.351, 20.097], [1.115, 4.597, 16.717], [2.904, 3.412, 16.444], [3.105, 4.773, 23.859], [7.951, 6.494, 19.796], [0.335, 6.516, 22.097], [6.151, 0.754, 16.303], [4.137, 8.305, 20.244], [9.427, 8.338, 20.21], [7.982, 9.97, 19.857], [9.395, 6.516, 18.371], [0.337, 3.02, 22.097], [3.056, 10.019, 21.899], [2.605, 6.527, 14.832], [9.722, 4.768, 22.384], [1.702, 4.749, 19.867], [6.896, 4.751, 20.011], [0.203, 1.201, 18.463], [1.606, 8.277, 19.964], [8.356, 1.273, 23.858], [1.808, 10.018, 23.484], [0.095, 8.344, 18.47], [4.355, 4.806, 16.414], [1.598, 2.631, 18.008], [9.722, 1.27, 22.383], [5.914, 1.27, 23.912], [7.058, 6.52, 23.486], [8.019, 3.065, 19.72], [3.106, 8.27, 23.857], [2.729, 6.58, 19.832], [3.106, 1.271, 23.852], [6.871, 8.217, 20.055], [8.353, 4.771, 23.855], [4.471, 4.771, 22.384], [9.44, 4.75, 20.283], [8.357, 8.27, 23.859], [8.306, 10.021, 21.902], [0.162, 4.938, 18.621], [5.585, 3.02, 22.098], [3.056, 6.52, 21.9], [5.914, 8.272, 23.91], [1.647, 1.236, 20.089], [0.333, 10.019, 22.097], [6.672, 9.957, 18.298], [4.474, 1.27, 22.381], [7.06, 10.02, 23.488], [5.585, 6.522, 22.096], [0.999, 6.515, 15.923], [8.587, 7.358, 13.288], [10.236, 8.068, 16.296], [7.345, 8.685, 16.087], [4.632, 6.448, 14.903], [1.923, 1.189, 13.255], [4.06, 2.879, 18.095], [6.112, 2.746, 13.218], [6.776, 5.905, 15.014], [8.067, 3.416, 15.106], [7.082, 4.343, 13.664], [4.117, 6.471, 18.498], [4.744, 7.932, 16.504], [4.154, 10.052, 18.268], [8.049, 0.063, 16.468], [9.741, 1.419, 16.582], [0.925, 3.192, 14.61], [9.705, 5.606, 15.407], [5.248, 9.443, 15.362], [9.226, 9.988, 18.211], [9.815, 3.374, 15.868], [3.445, 10.086, 14.847], [5.362, 8.183, 18.535], [8.37, 7.183, 15.23]]}, "structure_after_r2SCAN": {"cell_angstrom": [10.5, 10.5, 29.0], "elements": "Si O Si O Si O Si Si O O O Si O Si O O O Si O O O O Si O Si O O O O Si O O O O O O Si Si Si Si Si O O O O O Si O O O O O O O O O Si O O O Si Si O O O Si O Si O O Si Si O O Hf Hf O O Hf O Hf O O O O Hf Hf O Hf O Hf O O Hf O O O O O Hf O Hf O O O O Hf O O O O Hf O O Hf O O Hf Hf O O Hf O Hf Hf O Hf O O O Hf O O O Hf O O O O O O Hf Hf O Zr O O O Zr O O O O O Zr O O O Zr O O O Zr O Zr O Zr Zr", "tags": "010100001111110111111101100110010010111010000111100000100001010011010010121221122121122112221112211121211111221211112211122212121221221222121222111111111111111111111111", "positions_angstrom": [[3.743, 9.258, 7.184], [4.812, 5.032, 13.055], [0.996, 9.025, 6.343], [5.861, 2.131, 10.707], [5.669, 6.847, 7.35], [3.729, 0.395, 7.398], [1.188, 6.043, 6.024], [9.689, 3.949, 5.792], [8.968, 1.828, 12.944], [4.472, 0.607, 12.615], [8.456, 4.178, 12.316], [8.734, 1.255, 9.222], [1.486, 7.163, 9.903], [3.667, 4.551, 11.991], [6.398, 7.084, 8.776], [9.442, 8.073, 10.75], [3.513, 1.845, 14.948], [9.014, 6.907, 11.772], [0.443, 4.768, 9.828], [8.984, 10.391, 9.987], [5.272, 7.814, 13.842], [2.921, 3.291, 12.673], [3.985, 4.706, 6.145], [7.055, 0.27, 12.09], [1.521, 2.577, 13.037], [5.349, 4.508, 5.219], [6.988, 3.467, 7.053], [8.923, 2.48, 10.281], [9.757, 9.997, 12.38], [10.188, 5.199, 8.458], [9.614, 4.097, 7.419], [0.435, 3.046, 11.938], [8.946, 6.193, 8.742], [3.477, 3.138, 6.383], [2.463, 5.576, 11.643], [4.702, 2.614, 8.465], [5.831, 1.359, 12.135], [10.034, 9.547, 10.857], [5.427, 3.368, 9.735], [4.295, 1.884, 7.08], [9.324, 2.924, 11.796], [2.595, 9.152, 6.035], [4.532, 5.652, 7.395], [8.241, 4.316, 5.087], [0.747, 9.041, 7.954], [4.307, 4.191, 10.556], [1.116, 5.895, 10.833], [8.132, 10.304, 14.397], [10.437, 6.118, 11.93], [8.18, 1.117, 6.048], [0.695, 7.567, 5.676], [9.844, 1.242, 8.058], [0.072, 10.287, 5.855], [0.232, 5.026, 5.206], [1.094, 9.625, 10.374], [2.716, 5.594, 5.62], [6.854, 4.629, 5.901], [5.634, 1.477, 6.268], [7.288, 1.22, 8.459], [6.641, 4.483, 9.446], [9.772, 1.103, 6.406], [8.458, 0.293, 12.93], [5.046, 8.304, 6.848], [3.22, 8.6, 8.578], [7.703, 6.287, 11.02], [7.416, 5.966, 9.46], [6.85, 6.189, 6.411], [1.686, 8.601, 9.218], [0.929, 5.877, 7.634], [10.278, 2.436, 5.608], [3.314, 0.696, 13.787], [7.044, 1.832, 6.963], [6.808, 1.008, 19.799], [2.93, 2.736, 21.727], [5.403, 0.945, 18.27], [1.681, 6.228, 23.314], [5.785, 4.482, 23.737], [1.28, 6.441, 17.886], [2.657, 9.739, 19.59], [0.535, 4.479, 23.74], [1.682, 2.73, 23.314], [1.203, 9.735, 18.046], [8.18, 2.73, 21.728], [6.523, 2.748, 18.022], [9.381, 3.114, 17.936], [9.593, 7.978, 22.209], [6.932, 2.731, 23.314], [6.488, 6.182, 18.021], [2.721, 2.602, 19.601], [0.537, 7.979, 23.734], [4.344, 7.982, 22.209], [5.459, 9.732, 21.924], [4.11, 4.309, 20.007], [5.286, 4.478, 18.288], [4.1, 1.031, 20.02], [0.537, 0.981, 23.736], [8.179, 6.233, 21.727], [9.334, 1.061, 19.926], [1.02, 4.317, 16.628], [2.812, 3.116, 16.229], [2.978, 4.484, 23.686], [7.824, 6.22, 19.625], [0.207, 6.227, 21.924], [6.013, 0.514, 16.184], [4.018, 8.009, 20.073], [9.309, 8.051, 20.039], [7.876, 9.699, 19.687], [9.256, 6.248, 18.183], [0.21, 2.731, 21.923], [2.928, 9.73, 21.726], [2.554, 6.234, 14.711], [9.594, 4.478, 22.21], [1.594, 4.439, 19.678], [6.78, 4.47, 19.835], [0.119, 0.906, 18.293], [1.495, 7.987, 19.816], [8.229, 0.984, 23.685], [1.68, 9.729, 23.311], [-0.003, 8.07, 18.32], [4.288, 4.51, 16.243], [1.572, 2.235, 17.749], [9.594, 0.981, 22.21], [5.786, 0.98, 23.739], [6.93, 6.231, 23.312], [7.913, 2.78, 19.55], [2.979, 7.981, 23.684], [2.635, 6.286, 19.65], [2.978, 0.982, 23.679], [6.75, 7.943, 19.897], [8.226, 4.482, 23.682], [4.344, 4.482, 22.21], [9.312, 4.476, 20.112], [8.229, 7.981, 23.686], [8.178, 9.732, 21.728], [0.034, 4.695, 18.483], [5.458, 2.731, 21.925], [2.929, 6.231, 21.727], [5.787, 7.983, 23.736], [1.524, 0.964, 19.921], [0.205, 9.73, 21.924], [6.575, 9.687, 18.136], [4.346, 0.981, 22.208], [6.932, 9.731, 23.315], [5.458, 6.233, 21.922], [0.934, 6.217, 15.777], [8.576, 7.324, 13.268], [10.171, 7.779, 16.156], [7.303, 8.464, 15.959], [4.578, 6.21, 14.818], [1.891, 0.996, 13.044], [3.986, 2.627, 17.929], [6.045, 2.465, 13.278], [6.726, 5.69, 14.946], [7.986, 3.179, 15.17], [7.019, 4.073, 13.706], [4.008, 6.198, 18.299], [4.68, 7.728, 16.344], [4.048, 9.773, 18.128], [7.928, -0.147, 16.339], [9.688, 1.119, 16.389], [1.038, 2.956, 14.556], [9.677, 5.322, 15.202], [5.195, 9.21, 15.165], [9.135, 9.72, 18.044], [9.799, 3.075, 15.753], [3.395, 9.822, 14.6], [5.26, 7.914, 18.38], [8.341, 6.944, 15.165]]}, "run_times": ["melt and quench of 2 cells with the learned potential PET-MAD, 64 runs (168 atoms): 2,068 to 5,684 s each on 4 vCPUs (AMD EPYC, Intel Xeon).", "r²SCAN relaxation, 127 runs (168 atoms): 86 to 1,013 s each on 16 vCPUs (AMD EPYC, Intel Xeon).", "HSE06 single point, 4 runs (168 atoms): 453 to 601 s each on 16 vCPUs (AMD EPYC)."]}